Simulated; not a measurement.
{"formula": "YbP5O14", "space_group": "C2/c", "property": "relaxed structure and formation energy", "method": {"name": "r²SCAN", "program": "dft", "known_error": "On oxides and halides in our tests, it missed measured formation enthalpies by 0.07 eV per atom and volumes by 1% on average. Its competing phases and elements may have used any of our builds. Put on one zero, their energies agreed within 0.13 meV per atom in nine of ten, but about one magnetic run in fifty ended in another state."}, "notes": ["The values with spin–orbit coupling rest on a further run, with no atom moved and the spins started along c. All the others leave it out.", "The hull is built from a list of measured and predicted phases of these elements, in the same method. Most of those were relaxed by a learned potential and then loosely by DFT, which in a few left the potential's cell as it was.", "A label such as Yb1 counts that element's sites, in the structure's order.", "The formation energy is relative to fcc Yb, black P (measured enthalpies usually start from red P or else from white P, which lies higher) and O₂ molecules.", "r²SCAN binds trivalent Yb too weakly, by about 0.6 eV for each Yb atom beyond its usual error, and divalent YbCl₂ by 0.4, in our tests against measurement. It also puts Yb's filled 4f levels too high, which narrows the gap of a compound of divalent Yb or closes it.", "Beside the open 4f shell of trivalent Ce, Eu or Yb, the gap in r²SCAN usually opens at the 4f levels, and was 4 to 8 times too narrow in our tests on five oxides.", "With spin–orbit coupling a gap in r²SCAN is usually too narrow, so it needn't be nearer the real one than the gap without.", "r²SCAN can choose the wrong magnetic order, or give one to a crystal that really has none."], "caution": "Some of these results are doubtful; see the notes after them.", "values": {"formation_energy_eV_per_atom": -2.471, "energy_above_hull_meV_per_atom": 0, "cohesive_energy_eV_per_atom": 5.41, "band_gap_eV": 1.13, "gap_is_direct": true, "least_direct_gap_eV": 1.13, "density_g_per_cm3": 3.61, "volume_Å3_per_atom": 12.68, "magnetic_order": "ferromagnetic", "kind_of_order_is_decided_in_this_method": false, "net_moment_μB_per_formula_unit": 1.0, "formation_energy_with_spin_orbit_eV_per_atom": -2.477, "band_gap_with_spin_orbit_eV": 0.84, "dimensions_of_bonding": 3, "is_polar": false, "nearest_neighbours_Å": {"P–O": 1.46, "Yb–O": 2.24}, "neighbours": {"Yb1 and Yb2": "8 O at 2.24 to 2.37 Å", "P1, P2, P3, P4 and P5": "4 O at 1.46 to 1.64 Å", "O1, O2, O3, O5, O7, O8, O9 and O10": "1 P at 1.46 to 1.48 Å and 1 Yb at 2.24 to 2.37 Å", "O4, O6, O11, O12, O13 and O14": "2 P at 1.56 to 1.64 Å (125 to 141° apart)"}, "lowest_mixture_of_other_formulas": [{"formula": "YbP3O9", "space_group": "R-3", "share_of_atoms": 0.65, "formation_energy_eV_per_atom": -2.632}, {"formula": "P2O5", "space_group": "Pnma", "share_of_atoms": 0.35, "formation_energy_eV_per_atom": -2.118, "structure_is_from": "the Materials Project"}], "energy_above_that_mixture_meV_per_atom": -19}, "structure": {"cell": {"a": 12.859, "b": 12.747, "c": 12.377, "beta": 91.33}, "sites": [["Yb", "4e", 0, 0.0194, 0.25], ["Yb", "4e", 0, 0.4689, 0.25], ["P", "8f", 0.0238, 0.35, 0.5336], ["P", "8f", 0.1493, 0.1691, 0.6037], ["P", "8f", 0.1455, 0.0329, -0.0007], ["P", "8f", 0.1831, 0.364, 0.8906], ["P", "8f", 0.1752, 0.2482, 0.2601], ["O", "8f", 0.0242, 0.3998, 0.4266], ["O", "8f", 0.0594, 0.4047, 0.6335], ["O", "8f", 0.0769, 0.0642, 0.0882], ["O", "8f", 0.086, 0.2408, 0.5228], ["O", "8f", 0.0902, 0.1288, 0.6942], ["O", "8f", 0.092, 0.3022, 0.9437], ["O", "8f", 0.1115, 0.0372, 0.8855], ["O", "8f", 0.1129, 0.1546, 0.2846], ["O", "8f", 0.1266, 0.3496, 0.2322], ["O", "8f", 0.1532, 0.452, 0.8206], ["O", "8f", 0.1938, 0.0834, 0.5265], ["O", "8f", 0.2454, 0.2382, 0.6365], ["O", "8f", 0.2445, 0.2735, 0.8362], ["O", "8f", 0.2494, 0.3979, 0.9929]], "relaxed_in": "r²SCAN", "before_relaxation": {"source": "a calculated one from the Materials Project", "space_group": "C2/c", "cell": {"a": 13.204, "b": 13.003, "c": 12.86, "beta": 92.16}, "sites": [["Yb", "4e", 0, 0.018, 0.25], ["Yb", "4e", 0, 0.4633, 0.25], ["P", "8f", 0.0221, 0.348, 0.5324], ["P", "8f", 0.1465, 0.1708, 0.6131], ["P", "8f", 0.1481, 0.028, 0.0088], ["P", "8f", 0.1797, 0.3661, 0.8873], ["P", "8f", 0.1824, 0.2445, 0.2558], ["O", "8f", 0.0225, 0.3874, 0.4238], ["O", "8f", 0.0592, 0.4133, 0.6215], ["O", "8f", 0.0791, 0.064, 0.0913], ["O", "8f", 0.0809, 0.238, 0.5322], ["O", "8f", 0.0918, 0.1303, 0.7016], ["O", "8f", 0.093, 0.3056, 0.9435], ["O", "8f", 0.1101, 0.0286, 0.8985], ["O", "8f", 0.123, 0.1495, 0.2757], ["O", "8f", 0.1317, 0.3444, 0.2328], ["O", "8f", 0.1483, 0.4489, 0.8152], ["O", "8f", 0.1936, 0.0867, 0.539], ["O", "8f", 0.2392, 0.2436, 0.6426], ["O", "8f", 0.24, 0.2737, 0.8391], ["O", "8f", 0.2483, 0.4049, 0.9847]]}}, "notes_on_the_results": {"notes": ["DFT reaches this structure both by itself and after a learned potential has taken the relaxation's first steps. No distortion of lower symmetry was looked for, except any that an order of spins or orbitals brings, so the crystal may be unstable against one.", "The lowest orders that were compared lie within 1 meV per magnetic atom of each other, so in this method the crystal would order only below about 10 K, if at all, unless other pairs of spins couple more strongly.", "Through its 8 O, each Yb shares corners with 8 P. Through their 4 O, P1, P3 and P5 each share corners with 2 Yb and 2 P (P–O–P 125 to 141°). Through their 4 O, P2 and P4 each share corners with 1 Yb and 3 P (P–O–P 125 to 141°).", "Another structure of this formula, one built by analogy with a form of CeP₅O₁₄, in space group P1, lies 17 meV per atom above the crystal.", "The relaxed crystal is itself among the listed phases, one from the Materials Project, and the Materials Project or the COD lists a sample in its space group.", "The magnetic order is undecided, since the lowest states are too close to rank with confidence.", "The band gap is direct, at the zone-boundary point k = (1, 0, 0). Both edges of the gap belong to the minority spin. The valence bands are as high at the zone-boundary point k = (0.5, 0.5, 0), to within 0.01 eV. Here k is in the reciprocal axes of the conventional cell.", "Its band edges weren't searched for again with spin–orbit coupling, so its gap with that may be too wide."]}, "run_times": {"relaxation_and_ground_state": ["The learned potential PET-MAD, first guess at the structure, which DFT may not use (80 atoms): 32 s on 4 vCPUs (AMD EPYC).", "r²SCAN single point, 29 runs (spin-polarised): from 14 s (80 atoms, 8 k-points, light settings) to 1.9 min (80 atoms, 36 k-points) on 16 vCPUs, summing to 23 min.", "r²SCAN relaxation, 2 runs (80 atoms, spin-polarised): 63 s (24 k-points, 8 steps) and 99 s (8 k-points, 7 steps) on 16 vCPUs.", "r²SCAN single point (80 atoms, 8 k-points, light settings): 35 min on 16 vCPUs (Intel Xeon).", "r²SCAN single point with band energies, 3 runs (80 atoms, spin-polarised): from 32 s (8 k-points, bands at 13 k-points) to 2.4 min (36 k-points, bands at 56 k-points) on 16 vCPUs (AMD EPYC), summing to 4.7 min.", "r²SCAN+SOC single point with band energies (80 atoms, 8 k-points, bands at 13 k-points): 3.4 min on 16 vCPUs (AMD EPYC).", "Together these used 18 vCPU-hours."]}}